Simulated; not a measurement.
{"formula": "Si(PO4)(OH)", "space_group": "C2/c", "property": "Bader charges", "method": {"name": "r²SCAN, with Bader's analysis of the density", "program": "our DFT code", "known_error": "In our tests on over 100 crystals, our DFT code's and VASP's mean charges of an element differed by 0.01 e in the median, and by about 0.3 e at most, in perchlorates, where our DFT code's match a calculation with all the electrons."}, "notes": ["Sites are numbered by element in the order of the structure's list, and are given only where an element's atoms differ by 0.05 e or more.", "A Bader charge is not an oxidation state: in a salt it's usually smaller, and in an alloy it also counts how the atoms share the space.", "Our own script averages the atoms' charges, and gives any maximum of the density on a bond between two like atoms of a non-metal or metalloid to those atoms.", "The remaining notes are on the crystal's structure and ground state.", "The gap in r²SCAN is typically 20 to 30% too narrow, by our tests."], "structure": {"cell": {"a": 6.854, "b": 6.91, "c": 6.86, "beta": 119.65}, "sites": [["H", "4e", 0, 0.5248, 0.25], ["Si", "4c", 0.25, 0.25, 0], ["P", "4e", 0, 0.12, 0.25], ["O", "4e", 0, 0.6655, 0.25], ["O", "8f", 0.1022, 0.2566, 0.1504], ["O", "8f", 0.1793, 0.0089, 0.9317]], "relaxed_in": "r²SCAN", "starting_structure": "a calculated one from the Materials Project"}, "values": {"mean_charges_e": {"H": 0.65, "Si": 3.38, "P": 3.94, "O": -1.59}, "charges_of_unlike_sites_e": {"O1": -1.48, "O2": -1.62, "O3": -1.63}, "mean_basin_volumes_Å3": {"H": 1.6, "Si": 2.5, "P": 2.6, "O": 12.8}}, "ground_state": {"method": "r²SCAN", "program": "our DFT code", "energy_above_hull_meV_per_atom": 16, "magnetic_order": "none"}, "notes_on_the_results": {"notes": ["The remaining notes are on the crystal's structure and ground state.", "The crystal's relaxation began in space group P2_1/c with 32 atoms in the primitive cell, and ended within 0.03 Å of the higher symmetry of space group C2/c."]}, "run_times": {"this_property": ["Our DFT code, r²SCAN single point with Bader charges (16 atoms, 256 k-points): 24 s on 4 vCPUs (AMD EPYC)."]}}